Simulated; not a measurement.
{"material": "amorphous Si₉₅Al₅ oxynitride with 95% N", "nominal_atomic_percent": {"Al": 2.14, "N": 54.38, "O": 2.86, "Si": 40.62}, "how_its_cells_were_made": "The learned potential PET-MAD-S 1.6 cooled 6 melts of about 102 atoms (starting temperature 3400 to 4400 K) at 75 to 97 K/ps, with its pressure corrected to DFT's, to 45% of their starting temperature, and then to 300 K in a few ps. VASP, in r²SCAN+rVV10 without spin, then relaxed each glass's atoms and volume at 0 K. Springs kept the hot anions from pairing. So fast a quench leaves more disorder than a real glass has, and the composition may really crystallise or unmix.", "cell": "Number 5 of 6. One cell's values scatter about the glass's.", "atoms_in_the_cell": {"Al": 2, "N": 56, "O": 3, "Si": 42}, "structure": {"method": "A learned potential's quench, last relaxed in r²SCAN+rVV10 by our DFT code.", "cubic_cell_side_angstrom": 10.49, "positions_angstrom": {"Al": [[4.41, 7.87, 1.05], [1.33, 9.46, 1.51]], "N": [[9.33, 10.14, 10.12], [1.84, 1.52, 6.13], [0.56, 6.05, 9.0], [0.78, 5.6, 1.43], [7.05, 1.79, 6.81], [2.15, 0.17, 0.4], [2.72, 3.7, 1.62], [8.06, 8.72, 3.47], [0.69, 1.27, 8.6], [5.17, 6.37, 8.89], [5.9, 2.32, 4.72], [8.61, 2.28, 9.11], [0.13, 7.57, 3.23], [4.83, 3.17, 7.47], [6.55, 5.56, 0.59], [8.37, 4.01, 2.09], [3.7, 6.19, 0.86], [2.45, 6.18, 3.59], [4.5, 3.93, 10.12], [4.36, 8.17, 4.73], [5.82, 7.78, 2.3], [2.73, 7.78, 8.81], [3.42, 9.16, 2.2], [3.6, 3.82, 5.16], [3.03, 10.38, 8.17], [5.29, 3.89, 2.67], [0.31, 3.75, 7.02], [9.8, 1.88, 0.79], [1.17, 6.89, 5.75], [8.54, 3.44, 4.91], [5.22, 8.71, 7.69], [6.9, 2.88, 0.61], [2.23, 9.06, 5.92], [8.05, 0.54, 4.65], [3.46, 1.76, 3.54], [3.94, 6.59, 6.46], [6.02, 1.26, 9.31], [7.84, 7.56, 9.22], [4.71, 1.32, 1.32], [1.25, 3.82, 9.75], [4.57, 9.29, 10.35], [10.3, 4.96, 4.33], [8.23, 10.15, 7.7], [0.73, 8.08, 0.42], [7.49, 0.39, 1.68], [6.73, 7.26, 6.48], [5.8, 4.9, 5.61], [3.21, 2.1, 9.49], [9.93, 9.21, 5.43], [0.08, 8.55, 8.08], [5.65, 10.21, 3.59], [4.23, 0.87, 5.83], [10.26, 10.04, 2.43], [7.66, 5.97, 3.89], [8.66, 7.0, 1.41], [2.89, 4.94, 7.82]], "O": [[8.59, 5.46, 6.49], [9.09, 4.79, 10.26], [9.69, 1.36, 6.34]], "Si": [[4.2, 4.63, 6.6], [6.7, 4.16, 1.68], [7.23, 5.88, 5.61], [4.79, 2.58, 9.09], [7.5, 1.24, 8.34], [7.97, 6.33, 0.03], [5.44, 2.0, 6.46], [6.41, 7.48, 8.2], [9.85, 1.27, 9.65], [7.32, 10.23, 3.29], [7.44, 7.31, 2.73], [2.93, 2.29, 5.09], [8.59, 3.09, 0.41], [7.63, 2.09, 5.22], [1.06, 7.68, 9.26], [3.75, 10.37, 0.94], [9.76, 8.96, 3.69], [0.65, 8.43, 6.39], [4.01, 2.71, 2.17], [0.3, 5.05, 10.39], [5.21, 3.94, 4.38], [9.02, 9.05, 8.81], [2.79, 0.05, 6.51], [2.18, 0.81, 9.32], [2.53, 5.48, 1.97], [3.56, 6.48, 8.15], [8.77, 4.6, 3.58], [2.8, 3.47, 10.38], [0.83, 6.29, 4.18], [9.21, 0.3, 1.28], [3.94, 9.09, 8.79], [9.67, 4.39, 5.85], [0.49, 2.01, 7.07], [4.8, 8.78, 3.25], [4.98, 5.5, 10.38], [4.84, 0.99, 4.2], [6.31, 1.3, 0.62], [10.4, 7.12, 1.59], [5.16, 7.84, 6.18], [1.26, 4.67, 8.19], [8.91, 10.42, 6.07], [2.83, 7.39, 5.23]]}}, "density": {"method": "The volume that VASP's r²SCAN+rVV10 gave after the learned potential's quench.", "known_error": "It was 4% from the measured density (root mean square) in 45 oxide glasses and dense films.", "g_per_cm3": 2.97}, "thermal_conductivity": {"method": "Calculated by the harmonic theory of Allen and Feldman, in r²SCAN+rVV10 without spin, by our plane-wave PAW DFT code. That relaxed the cell's atoms again at its volume, to 0.003 eV/Å, and found its force constants by perturbation theory, at 500 eV and Γ. They were interpolated to 4×4×4 wavevectors, with the long-ranged forces of the Born charges. A mode's diffusivity sums its couplings to the others by the heat flux, and we gave that sum's delta function a Gaussian's standard deviation of 1.8 meV, which is four spacings of the lower half of the modes. The modes have Bose–Einstein statistics, and the structure is frozen at every temperature. Anharmonicity, the long free paths of sound waves, any electrons' heat and a film's interfaces are left out.", "known_error": "It usually reads low, and it failed its check on films. For about 55 bulk oxide glasses at room temperature, it gave a median 0.8 of the measured value, and 0.65 to 1.1 for eight in ten. About a quarter of those were measured as diffusivities, which we multiplied by our own heat capacities. For 19 oxide and nitride films the median was 0.8 too, but that range was 0.5 to 1.6, and it predicted the changes between one laboratory's films no better than assuming none. In–Zn and In–Ga–Zn oxides read 0.45 to 0.75, and no oxide of Hf or Zr could be checked. Other temperatures are nearly unchecked, and the cold values can be much lower still, as Si₃N₄'s was at 100 K.", "cautions": ["Some of these results are doubtful; see the notes after them."], "at_300_k_w_per_m_k": 1.43, "along_x_y_and_z_at_300_k_w_per_m_k": [1.4, 1.32, 1.57], "by_temperature_w_per_m_k": {"100 K": 0.501, "150 K": 0.829, "200 K": 1.09, "250 K": 1.28, "300 K": 1.43, "400 K": 1.63, "500 K": 1.75, "600 K": 1.82}, "notes_on_the_results": {"cautions": ["In this cell, halving or doubling the Gaussian changes the value at 100 K by 20%."]}}, "dielectric_response": {"method": "Perturbation theory in r²SCAN+rVV10 by our DFT code, on a shifted 2×2×2 mesh, with the ions' part from the harmonic modes at Γ. One soft mode can dominate that part in a cell.", "known_error": "These weren't themselves checked against measurements. In 356 oxide cells both constants were a median 2% above those of a method in VASP, whose static constant erred by about 25% against measured oxides. That one was 1.6 to 1.8 times too high for five of nine films with much La or Zr, and only 0.4 to 0.6 of the four highest measured constants, those of Nb₂O₅, SrTa₂O₆, LaLuO₃ and a bismuth borate.", "electronic_dielectric_constant": 3.98, "static_dielectric_constant": 8.39, "mean_born_charges_e": {"Al": 2.73, "N": -2.42, "O": -2.17, "Si": 3.25}}, "run_times": ["r²SCAN+rVV10 relaxation, perturbation theory with a field and Allen–Feldman sums in our DFT code (103 atoms): 382 s on 16 vCPUs (AMD EPYC)."]}